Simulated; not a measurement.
{"material": "amorphous B₆₆C₃₄ at 2.895 g/cm³", "family": "covalent amorphous films", "design": {"base": "B", "second": "C", "second_percent": 34, "third": null, "third_percent": 0, "fourth": null, "fourth_percent": 0, "packing": 105}, "nominal_atomic_percent": {"B": 66.0, "C": 34.0}, "method": "One cell of this glass, which learned potentials quenched from the melt and DFT then relaxed. One cell's values scatter about the glass's. Springs hindered gas molecules from forming while it was hot, and where there is Si they also hinder any O from bonding to C or H. The density is an input. So fast a quench leaves far more dangling bonds than a real film has, and the composition may really crystallise or unmix. VASP then calculated the cells in r²SCAN+rVV10 at one k-point, without spin. A cell counts as relaxed if no force is over 0.15 eV/Å. A learned potential proposes how the ions follow a strain or a field, and directions in which it slides are pinned. That can leave one cell's modulus a fifth too high. The moduli are Voigt's averages, an upper bound. Neighbours are counted within 0.4 Å of the sum of their covalent radii but not across four-membered rings, and their means are over the atoms other than hydrogen. The mean bond length averages each kind of bond's median, and leaves out bonds to hydrogen. The formation energy is from the elements' crystals and molecules, whose runs had their own cutoff and k-meshes, with no correction. The electrons' responses are plain r²SCAN's. The spectrum is of independent electrons on a finer mesh, with the empty bands raised by HSE06's shift. The index is at 633 nm, from ε∞ in a finite field, with that spectrum's dispersion. A defect's absorption can pull a cell's index below √ε∞.", "check_against_measurements": {"summary": "Against measurements on deposited films, at their measured densities, this method's mean error, and its root-mean-square error in a change, were: Young's modulus 15% high and 31% (9 cases, and 4 with no value); index 31% high and 76% (10 cases, and 7 with no value); dielectric constant κ 4% low and 23% (13 cases, and 1 with no value). Over amorphous materials of all sorts, they were 1% high and 2% for 50 bond lengths, and 1% high and 13% for 53 coordination numbers. The index did no better than predicting no change. No formation energy or thermal conductivity was compared.", "properties": {"Young's modulus": {"bar": "missed, with an error in a change of 31%, against a bar of 22% and 143% for predicting no change", "least_change_taken_as_resolved": "37%"}, "dielectric constant κ": {"bar": "missed, with an error in a change of 23%, against a bar of 15% and 40% for predicting no change", "least_change_taken_as_resolved": "27%"}, "mean bond length": {"bar": "missed, with an error in a change of 2.7% among films, against a bar of 2% and 22% for predicting no change", "least_change_taken_as_resolved": "4%"}, "mean coordination number": {"bar": "missed, with an error in a change of 13% (15% among films), against a bar of 10% and 69% for predicting no change", "least_change_taken_as_resolved": "17%"}}, "failed": {"refractive index": "an error in a change of 76%, against a bar of 3.5% and 18% for predicting no change"}}, "atoms_in_the_cell": {"B": 66, "C": 34}, "density_g_per_cm3": 2.895, "youngs_modulus_gpa": 506.254, "mean_coordination": 5.22, "mean_bond_length_angstrom": 1.674, "formation_energy_ev_per_atom": 0.345, "pressure_gpa": 22.341, "bulk_modulus_gpa": 319.034, "shear_modulus_gpa": 204.873, "failures": [], "structure_from_the_learned_potential": {"cubic_cell_side_angstrom": 8.633, "positions_angstrom": {"B": [[2.899, 3.238, 2.97], [2.426, 1.659, 5.595], [0.868, 5.314, 2.493], [5.564, 2.486, 1.47], [4.094, 1.855, 6.04], [1.951, 5.681, 5.316], [7.269, 5.728, 0.347], [7.551, 3.007, 3.384], [3.879, 7.588, 1.632], [1.357, 2.843, 4.444], [1.861, 0.919, 2.658], [0.448, 3.854, 5.475], [4.028, 0.555, 2.274], [8.168, 3.48, 0.665], [4.762, 2.181, 7.536], [2.724, 6.996, 4.418], [5.734, 1.508, 6.26], [2.033, 5.534, 0.757], [8.144, 6.083, 6.26], [7.452, 7.608, 6.1], [8.251, 0.718, 1.205], [1.379, 0.495, 4.459], [4.743, 8.374, 0.33], [5.73, 4.228, 5.906], [0.5, 7.077, 2.972], [8.327, 4.156, 2.269], [5.779, 3.237, 2.996], [7.959, 2.818, 6.243], [8.495, 1.052, 5.113], [0.976, 0.918, 0.08], [6.313, 0.394, 3.512], [1.673, 2.681, 0.747], [4.227, 3.502, 6.402], [6.355, 6.149, 6.297], [4.191, 6.253, 3.774], [4.228, 7.81, 4.656], [2.073, 7.557, 1.076], [4.05, 4.607, 4.637], [0.048, 5.831, 7.864], [8.434, 6.908, 0.462], [7.458, 7.445, 3.646], [3.528, 0.161, 7.721], [5.126, 2.778, 5.132], [3.673, 6.278, 7.554], [7.585, 8.127, 2.099], [7.876, 0.963, 8.21], [5.234, 3.932, 7.606], [8.383, 5.785, 3.873], [7.236, 5.202, 7.353], [6.196, 6.784, 2.392], [5.596, 5.798, 4.817], [7.121, 2.044, 0.707], [6.433, 2.473, 7.706], [3.979, 1.691, 4.253], [0.817, 3.073, 6.999], [0.278, 1.51, 6.988], [7.076, 8.353, 7.557], [2.423, 5.311, 7.015], [2.514, 6.96, 6.325], [5.315, 7.496, 5.927], [6.714, 1.749, 2.521], [4.591, 5.15, 1.307], [8.313, 2.404, 1.95], [3.299, 7.375, 0.054], [0.018, 7.399, 7.291], [6.809, 4.588, 2.846]], "C": [[0.93, 1.512, 1.605], [5.977, 6.153, 7.941], [2.045, 8.452, 8.234], [2.611, 8.29, 2.317], [3.923, 7.742, 6.489], [4.102, 1.874, 1.274], [6.764, 5.938, 3.687], [0.861, 3.627, 8.424], [6.828, 3.791, 6.964], [2.846, 5.497, 3.963], [1.739, 7.886, 3.567], [3.105, 4.616, 1.501], [1.344, 5.035, 8.112], [5.763, 4.092, 1.637], [7.147, 4.533, 1.227], [0.397, 5.37, 5.2], [6.081, 7.604, 8.523], [3.008, 3.016, 1.424], [1.424, 7.965, 6.916], [7.322, 0.035, 4.848], [2.28, 4.731, 2.911], [8.36, 2.654, 4.654], [4.257, 1.232, 8.581], [6.951, 7.161, 1.031], [1.907, 3.211, 5.871], [2.315, 1.791, 3.852], [1.251, 0.599, 6.057], [4.716, 0.391, 3.713], [0.914, 6.61, 1.473], [4.42, 3.291, 3.76], [4.694, 6.481, 2.306], [6.305, 0.071, 6.058], [2.929, 4.244, 6.027], [4.82, 5.332, 8.266]]}}, "structure_relaxed_by_dft": {"cubic_cell_side_angstrom": 8.633, "positions_angstrom": {"B": [[3.071, 3.484, 2.725], [2.448, 1.601, 5.635], [0.884, 5.321, 2.521], [5.562, 2.494, 1.413], [4.097, 1.881, 5.98], [1.967, 5.572, 5.368], [7.229, 5.757, 0.371], [7.547, 2.973, 3.371], [3.855, 7.608, 1.671], [1.279, 2.736, 4.538], [2.078, 1.092, 2.511], [0.346, 3.804, 5.545], [4.024, 0.555, 2.258], [8.147, 3.486, 0.642], [4.751, 2.176, 7.473], [2.752, 6.898, 4.523], [5.806, 1.548, 6.275], [2.108, 5.602, 0.751], [8.133, 6.085, 6.266], [7.434, 7.616, 6.06], [8.353, 0.733, 1.276], [1.449, 0.42, 4.501], [4.738, 8.379, 0.389], [5.625, 4.252, 5.847], [0.534, 7.059, 3.051], [8.345, 4.144, 2.277], [5.819, 3.195, 2.941], [7.753, 2.806, 6.271], [8.494, 1.012, 5.139], [1.041, 0.887, 0.098], [6.28, 0.408, 3.479], [1.688, 2.784, 0.68], [4.131, 3.54, 6.352], [6.383, 6.193, 6.262], [4.202, 6.296, 3.769], [4.255, 7.802, 4.659], [2.065, 7.537, 1.125], [4.327, 4.625, 4.453], [0.014, 5.886, 7.891], [8.413, 6.951, 0.517], [7.448, 7.46, 3.643], [3.513, 0.133, 7.72], [5.025, 2.846, 5.047], [3.656, 6.287, 7.548], [7.774, 8.063, 2.077], [8.046, 0.801, 8.285], [5.216, 3.962, 7.556], [8.393, 5.73, 3.886], [7.183, 5.273, 7.388], [6.211, 6.848, 2.417], [5.633, 5.796, 4.788], [7.155, 2.003, 0.64], [6.414, 2.538, 7.675], [3.902, 1.728, 4.2], [0.657, 3.033, 7.052], [0.276, 1.433, 6.994], [7.047, 8.419, 7.525], [2.367, 5.302, 7.076], [2.491, 6.909, 6.352], [5.32, 7.495, 5.962], [6.71, 1.725, 2.478], [4.642, 5.188, 1.297], [8.354, 2.424, 1.931], [3.276, 7.334, 0.086], [8.628, 7.443, 7.301], [6.828, 4.584, 2.828]], "C": [[1.036, 1.598, 1.538], [5.952, 6.223, 7.914], [2.053, 8.428, 8.252], [2.573, 8.293, 2.391], [3.911, 7.713, 6.491], [4.098, 1.888, 1.212], [6.791, 5.931, 3.677], [0.816, 3.679, 8.435], [6.739, 3.917, 6.921], [2.939, 5.375, 4.091], [1.808, 7.793, 3.667], [3.177, 4.655, 1.441], [1.301, 5.094, 8.17], [5.761, 4.087, 1.579], [7.153, 4.519, 1.19], [0.382, 5.316, 5.219], [6.088, 7.663, 8.53], [3.037, 3.056, 1.266], [1.41, 7.93, 6.938], [7.345, 8.628, 4.816], [2.286, 4.738, 2.959], [8.284, 2.581, 4.691], [4.276, 1.202, 8.529], [6.939, 7.162, 1.055], [1.796, 3.119, 5.97], [2.221, 1.728, 3.911], [1.252, 0.555, 6.087], [4.688, 0.417, 3.72], [0.878, 6.628, 1.529], [4.422, 3.268, 3.618], [4.71, 6.502, 2.312], [6.278, 0.081, 6.02], [2.754, 4.143, 6.225], [4.801, 5.373, 8.231]]}}, "run_times": ["melt and quenches on learned NEPs in LAMMPS, and an anneal on PET-MAD-S 1.6, 6 runs (100 atoms): 6,248 to 6,517 s each on 4 vCPUs (AMD EPYC).", "r²SCAN+rVV10 relaxation in VASP, 6 runs (100 atoms): 391 to 756 s each on 16 vCPUs (AMD EPYC).", "r²SCAN response to a field in VASP, with no result, 2 runs: 2,272 to 2,503 s each on 16 vCPUs (AMD EPYC).", "r²SCAN+rVV10 elastic constants in VASP, with no result, 2 runs: 192 to 501 s each on 16 vCPUs (AMD EPYC, Intel Xeon).", "HSE06 levels in VASP, 4 runs (100 atoms): 36 to 59 s each on 16 vCPUs (AMD EPYC, Intel Xeon).", "r²SCAN optical spectrum in VASP, 4 runs (100 atoms): 142 to 250 s each on 16 vCPUs (AMD EPYC).", "r²SCAN response to a field in VASP, 2 runs (100 atoms): 717 to 2,289 s each on 16 vCPUs (AMD EPYC).", "r²SCAN+rVV10 force constants in VASP (100 atoms): 550 s on 16 vCPUs (AMD EPYC).", "a step, with no result: 5,217 s on 16 vCPUs (AMD EPYC).", "r²SCAN+rVV10 elastic constants in VASP, 4 runs (100 atoms): 821 to 1,207 s each on 16 vCPUs (AMD EPYC)."]}